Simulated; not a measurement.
{"formula": "Bi2Ti4O11", "space_group": "C2/m", "property": "large polarons", "method": {"name": "r²SCAN, by Fröhlich's model and Feynman's solution of it, from the band masses, the Born charges and the vibrations at Γ", "program": "dft", "known_error": "In our tests on six simple semiconductors and halides, the electrons' coupling lay within 20% of the value that follows from measurements in five (listed by Devreese, arXiv:cond-mat/0004497) and was half of it in CuCl (whose measured phonon we took from memory), and holes, edges of d or f bands and compounds of Pb, Bi or Po weren't tested."}, "notes": ["The values leave out spin–orbit coupling."], "caution": "Some of these results are doubtful; see the notes after them.", "values": {"electron_frohlich_coupling": null, "electron_polaron_binding_meV": null, "electron_polaron_mass_m_e": null, "hole_frohlich_coupling": null, "hole_polaron_binding_meV": null, "hole_polaron_mass_m_e": null, "mean_longitudinal_polar_phonon_meV": null}, "structure": {"cell": {"a": 14.723, "b": 3.777, "c": 10.164, "beta": 132.79}, "sites": [["Bi", "4i", 0.3898, 0, 0.1404], ["Ti", "4i", 0.1191, 0, 0.5331], ["Ti", "4i", 0.1618, 0, 0.2183], ["O", "2a", 0, 0, 0], ["O", "4i", 0.0633, 0, 0.6683], ["O", "4i", 0.1255, 0, 0.3551], ["O", "4i", 0.2094, 0, 0.0501], ["O", "4i", 0.2994, 0, 0.7601], ["O", "4i", 0.3547, 0, 0.4291]], "relaxed_in": "r²SCAN", "starting_structure": "a calculated one from the Materials Project"}, "ground_state": {"method": "r²SCAN", "program": "dft", "energy_above_hull_meV_per_atom": 0, "magnetic_order": "none"}, "notes_on_the_results": {"notes": ["A vibration at Γ is imaginary, at 51i cm⁻¹, so the crystal would distort. That vibration's kinetic energy is 46% Bi, 34% O and 20% Ti. The model can't be solved with that vibration. ε∞, which doesn't depend on the vibrations, is 6.17.", "The remaining notes are on the crystal's structure and ground state.", "Without spin–orbit coupling, a wide gap in r²SCAN of an oxide of Bi is typically within about 10% of the measured edge of absorption."]}, "run_times": {"this_property": ["r²SCAN DFPT Γ-point phonons, permittivity and Born charges with their ground state (17 atoms, 81 k-points, 160-point k-mesh for the field's response in a reduced basis): 23 min on 16 vCPUs (Intel Xeon).", "r²SCAN single point with band energies, 2 runs (17 atoms, 48 k-points): 15 s (bands at 105 k-points) and 30 s (bands at 189 k-points) on 16 vCPUs.", "Together these used 6.2 vCPU-hours."]}}